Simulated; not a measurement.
{"formula": "KAgCl4", "space_group": "C2/c", "property": "spin–orbit splittings at the band edges", "method": {"name": "r²SCAN with spin–orbit coupling", "program": "dft", "known_error": "In our tests on 11 semiconductors with no atom heavier than tellurium, r²SCAN's split-off energies were typically 5% under the measured ones (in Carrier and Wei, arXiv:cond-mat/0403409), while its gaps are usually too narrow, and its spin splittings have had only one test against measurement (Sakano et al., arXiv:1205.3005)."}, "notes": ["The bands, and so the gap, were made self-consistent with spin–orbit coupling, with no atom moved.", "The crystal has an inversion, which with time reversal keeps every level twofold, so no band's spins are split.", "Coordinates of k are in the reciprocal axes of the conventional cell.", "The remaining notes are on the crystal's structure and ground state.", "The gap of a halide in r²SCAN+rVV10 is typically 25 to 35% too narrow, by our tests."], "values": {"r²SCAN_gap_without_the_coupling_eV": 1.29, "r²SCAN_gap_with_the_coupling_eV": 1.29, "valence_top_at": "near k = (0.19, 0.4, 0.25)", "conduction_bottom_at": "zone-boundary point k = (1, 0, 0)", "valence_spin_splitting_meV": 0, "valence_spin_splitting_coefficient_α_eV_Å": 0, "conduction_spin_splitting_meV": 0, "conduction_spin_splitting_coefficient_α_eV_Å": 0}, "structure": {"cell": {"a": 12.324, "b": 5.558, "c": 9.383, "beta": 102}, "sites": [["K", "4e", 0, 0.2628, 0.25], ["Ag", "4c", 0.25, 0.25, 0], ["Cl", "8f", 0.0594, 0.2419, 0.9316], ["Cl", "8f", 0.2374, 0.4294, 0.6553]], "relaxed_in": "r²SCAN+rVV10", "starting_structure": "a calculated one from the Alexandria database"}, "ground_state": {"method": "r²SCAN+rVV10", "program": "dft", "energy_above_hull_meV_per_atom": 30, "magnetic_order": "none"}, "notes_on_the_results": {"notes": ["Without the coupling, neither edge is a threefold level that lies clear of the other bands, so no split-off energy is given."]}, "run_times": {"this_property": ["r²SCAN single point, 2 runs (12 atoms): 6 s (30 k-points) and 28 s (120 k-points) on 4 vCPUs (Intel Xeon).", "r²SCAN single point with band energies (12 atoms, 30 k-points, bands at 78 k-points): 12 s on 16 vCPUs (Intel Xeon).", "r²SCAN single point with band energies, 3 runs (12 atoms, 30 k-points): from 13 s (bands at 35 k-points) to 24 s (bands at 30 k-points) on 4 vCPUs (Intel Xeon), summing to 54 s.", "r²SCAN+SOC single point with band energies (12 atoms, 30 k-points, with a search for the band edges over many further k-points): 15 s on 16 vCPUs (Intel Xeon).", "Together these used 13 vCPU-minutes."]}}